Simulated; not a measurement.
{"formula": "Cd2PdNpO6", "space_group": "C2/m", "property": "band gap", "method": {"name": "HSE06, without phonons or spin–orbit coupling", "program": "dft", "known_error": "We have no test on such magnets, and in our tests on four magnetic dioxides of actinides HSE06 missed the measured gap by 0.3 eV on average."}, "notes": ["The least direct gap is taken within one spin.", "Spin–orbit coupling, which is left out, splits a partly filled f shell, and may change this gap markedly.", "Coordinates of k are in the reciprocal axes of the conventional cell.", "The remaining notes are on the crystal's structure and ground state.", "A partly filled 5f shell has several states in r²SCAN, and a calculation can end in one that is up to 0.1 eV per atom above the lowest, with another gap and another ranking of the magnetic orders.", "The ground state's moments on neptunium are the spins alone, without the orbital moments that spin–orbit coupling brings. The real moments on neptunium, and their order, may be quite different, or they may vanish.", "r²SCAN puts the filled 5f levels of neptunium too high and the empty ones too low, so the real gap may be much wider than r²SCAN's, as it was by 1.5 to 2 eV in our tests of three dioxides.", "r²SCAN can choose the wrong magnetic order, or give one to a crystal that really has none."], "caution": "The crystal's structure or ground state is in some doubt; see the notes after the results.", "structure": {"cell": {"a": 10.873, "b": 5.629, "c": 5.041, "beta": 116.11}, "sites": [["Cd", "4i", 0.2398, 0, 0.6852], ["Pd", "2a", 0, 0, 0], ["Np", "2d", 0, 0.5, 0.5], ["O", "4i", 0.3269, 0, 0.1607], ["O", "8j", 0.0918, 0.2384, 0.3241]], "relaxed_in": "r²SCAN", "starting_structure": "a calculated one from the Alexandria database"}, "values": {"band_gap_eV": 2.37, "gap_type": "between opposite spins", "valence_top_at": "zone-boundary point k = (0.5, 0.5, 0)", "conduction_bottom_at": "zone-boundary point k = (1, 0, −0.5)", "least_direct_gap_eV": 2.48, "least_direct_gap_at": "zone-boundary point k = (1, 0, −0.5)", "band_gap_with_spin_orbit_eV": null}, "ground_state": {"method": "r²SCAN", "program": "dft", "energy_above_hull_meV_per_atom": 29, "band_gap_eV": 1.03, "band_gap_with_spin_orbit_eV": 1.03, "magnetic_order": "ferromagnetic", "kind_of_order_is_decided_in_this_method": false}, "notes_on_the_results": {"notes": ["The valence top is in the minority spin, and the conduction bottom in the other.", "HSE06 with spin–orbit coupling isn't set up here for magnets. The change that the coupling makes in r²SCAN would leave a gap of 2.37 eV, but what it does to this partly filled shell there needn't hold in HSE06.", "The remaining notes are on the crystal's structure and ground state.", "The magnetic order is undecided, since the lowest states are too close to rank with confidence.", "The gap depends on the order: in r²SCAN and on the same k-points, another state, with opposed spins and no net moment, has a gap that is 0.08 eV wider."]}, "run_times": {"this_property": ["HSE06 single point with band energies, 2 runs (10 atoms, 48 k-points, bands at 3 k-points, spin-polarised): 1.8 to 3.5 min each on 16 vCPUs (Intel Xeon).", "PBEsol+U single point, 2 runs (10 atoms, 24 k-points, spin-polarised): 5 s each on 4 vCPUs (AMD EPYC).", "PBEsol+U search for the lowest filling of the orbitals (10 atoms, 24 k-points, spin-polarised, light settings): 3.6 min on 4 vCPUs (Intel Xeon).", "Together these used 1.7 vCPU-hours."]}}